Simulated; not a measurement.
{"step": "CuCl* + Zn* → ZnCl* + Cu*", "face": "Cu(111)", "about": "Part of a network of reactions for the thermal atomic layer deposition of Cu on itself. The slab was cut from the crystal at rev-vdW-DF2's lattice (a = 3.608 Å), and is 6.2 Å thick, with its lowest 50% of atoms held. In rev-vdW-DF2's tests of this slab with Cl, CO and an adatom, a finer k-mesh than the energies' moved an energy of adsorption by up to 0.02 eV (1.4%), a wider cell (where the site was the same) by 0.03 eV (2.2%), and more held layers by 0.04 eV (3.0%), where the percentages are of those energies' mean size.", "method": "Plane-wave PAW DFT in our DFT code. rev-vdW-DF2 made the structures and vibrations, from starts that learned potentials proposed, and r²SCAN+rVV10, optB88-vdW and RPBE are single points on those structures. optB88-vdW is close kin to rev-vdW-DF2, so their agreement shows little, and RPBE has no dispersion, so it binds large fragments too weakly. A star marks what is adsorbed. Each fragment is alone in its cell on a clean face, where a film that grows is crowded and rough. Energies are electronic, with no zero-point energy unless they say so. The slab is Cu64, with its lowest 32 atoms held, in a cell of 0.90 nm² by 22.5 Å, with a dipole correction. Its k-mesh is 2×2 shifted for structures and 4×4 shifted for energies, which are extrapolated from a Gaussian smearing of 0.2 eV. Each energy had a search for lower electronic states. rev-vdW-DF2's also tested for a magnet, and the other methods have spin only where it found one. Wavenumbers are with the slab held still, so by the reduced mass the stretch of a bond to one of its atoms is too low, by up to about half where that atom is much the lighter. Reactants and products are each at their lowest found, and apart, from runs that aren't among those timed here. For a metal complex that any cycle doses, a whole silane, H2, O2, O3 and N2O, that is only among the forms in which it lands from the gas. Atoms count as bonded within 1.22 times the sum of their covalent radii plus 0.1 Å, and hollows of different stacking aren't told apart.", "search": "The learned potential PET-MAD began 18 scans and 40 guesses with the bonds half made, and refined the lowest, which it also tried at 24 other places. Another learned potential climbed from 32 copies of the lowest tops. DFT tried 2 of the lowest paths, and a lower one may exist. Moves between sites and conformers are taken to be faster than the step. One calculator jumped between all these structures, which is the likely cause of any warning on its trajectory's energy.", "known_errors": ["Against 15 barriers of small molecules on Ru, Rh, Ir and NiAl, derived from measurements (three are those of functionals that match molecular beams, one of them RPBE), the mean absolute error was 0.41 eV (46% of the mean size) in rev-vdW-DF2, 0.50 (55%) in r²SCAN+rVV10, 0.35 (39%) in optB88-vdW and 0.16 (18%) in RPBE. On average rev-vdW-DF2 put the 7 from the gas 0.56 eV (77%) too low, the 5 splittings on the surface 0.29 eV (31%) too low and the 3 recombinations 0.28 eV (22%) too high. In rev-vdW-DF2, 29 differences between them of over 0.2 eV (0.87 on average) were 58% off, and 86% had the right sign. So rev-vdW-DF2 missed our pass mark (0.2 eV and 25%, with differences under 50% off and 85% right in sign). RPBE met it. Trends between faces are barely tested. No measured case had a halogen, a precursor or a large ligand, or was on Mo or a silicide.", "In all 26 whole reactions that were checked against tabulated enthalpies (of metal halides, carbonyls and RuO₄), all four methods put the way from the gaseous precursor to the film too far uphill, by a mean 1.6 to 1.9 eV a molecule (47% to 57% of the mean size). Their spread doesn't show this error, and how it's shared among the steps is unknown.", "A random 162 steps were searched again on PET-MAD alone, about three times as hard and from another seed. In rev-vdW-DF2 its top was over 0.1 eV lower (about 14% of a typical barrier) in 24, and that much higher in 11. Only 10 of the lower ones were converged saddles that lead to the products, and those were at most 0.5 eV lower.", "As a test of the program alone, VASP made r²SCAN+rVV10 single points on the same structures for 1099 steps of smaller fragments without spin. Its barriers differed from our DFT code's by a mean 0.004 eV (0.6% of their mean size), and by at most 0.03."], "outcome": "The top is a saddle that was converged on DFT's forces, with a negative curvature along its mode. DFT relaxations from its two sides gave the structures before and after it. Those could stop at 0.05 eV/Å, so either may be a shelf and no true minimum. It's the highest point of a path of several stages, not all of which DFT followed.", "top_above_the_reactants_eV": {"rev-vdW-DF2": -0.06, "r²SCAN+rVV10": -0.07, "optB88-vdW": -0.06, "RPBE": -0.24, "range": "0.18 eV, 167% of their mean size (0.01 eV without RPBE)"}, "reaction_energy_eV": {"rev-vdW-DF2": -0.1, "r²SCAN+rVV10": -0.08, "optB88-vdW": -0.1, "RPBE": -0.46, "range": "0.38 eV, 205% of their mean size (0.02 eV without RPBE)", "signs": "agree"}, "rates": {"about": "By transition-state theory, at kT/h over the highest in free energy of the top and the two sides, with no tunnelling, diffusion or count of equivalent paths. Where two fragments meet, a constant is per site, and is to be multiplied by both coverages. The adsorbate's atoms vibrate harmonically on a rigid slab, with imaginary modes and those under 50 cm⁻¹ raised to that, which understates the entropy of what is loosely bound.", "°C": [200, 300, 400], "forward": {"rev-vdW-DF2_zero_point_change_to_the_top_eV": 0.0, "rev-vdW-DF2_prefactor_over_the_top_at_300_°C_per_s": "2.6e+12", "log10_rate_constant_per_s": {"rev-vdW-DF2": [13.0, 13.0, 12.9], "r²SCAN+rVV10": [13.0, 13.0, 12.9], "optB88-vdW": [13.0, 13.0, 12.9], "RPBE": [13.0, 13.1, 13.1], "range": [0.0, 0.1, 0.2], "range_without_RPBE": [0.0, 0.0, 0.0]}}, "backward": {"rev-vdW-DF2_zero_point_change_to_the_top_eV": 0.0, "rev-vdW-DF2_prefactor_over_the_top_at_300_°C_per_s": "1.4e+12", "log10_rate_constant_per_s": {"rev-vdW-DF2": [11.7, 11.9, 11.9], "r²SCAN+rVV10": [11.9, 12.1, 12.1], "optB88-vdW": [11.7, 11.8, 11.9], "RPBE": [7.8, 8.8, 9.4], "range": [4.1, 3.3, 2.7], "range_without_RPBE": [0.2, 0.3, 0.2]}}}, "in_rev-vdW-DF2": {"apart": {"CuCl*": "Cu to 3 Cu; Cl to 1 Cu", "Zn*": "Zn to 3 Cu", "Cu*": "Cu to 3 Cu", "ZnCl*": "Zn to 3 Cu"}, "along_the_path": {"before": {"eV_against_the_top_on_the_structures_mesh": -0.16, "parting_Cu1–Cl2_Å": 2.22, "forming_Cl2–Zn3_Å": 4.74, "bonded": "Cu to 3 Cu; Cl to 1 Cu; Zn to 3 Cu"}, "top": {"eV_against_the_top_on_the_structures_mesh": 0.0, "parting_Cu1–Cl2_Å": 2.1, "forming_Cl2–Zn3_Å": 4.17, "bonded": "Cu to 3 Cu; Zn to 3 Cu"}, "after": {"eV_against_the_top_on_the_structures_mesh": -0.58, "parting_Cu1–Cl2_Å": 2.25, "forming_Cl2–Zn3_Å": 2.29, "bonded": "Cu to 3 Cu; Zn to 3 Cu"}}, "at_the_top": {"bonds_to_the_slab_Å": {"Cu1–Cu(s)": [2.4, 2.47, 2.48], "Zn3–Cu(s)": [2.4, 2.53, 2.53]}, "own_bonds_Å": {"Cu1–Cl2": 2.1, "Cu1–Zn3": 2.56}, "bader_charge_e": -0.04, "bader_charges_e": {"Cu1": 0.23, "Cl2": -0.53, "Zn3": 0.26}, "work_function_eV": {"clean": 5.02, "with_it": 5.64}, "d_band_centre_of_the_bonded_atoms_when_clean_eV": -2.44, "largest_move_of_a_slab_atom_Å": 0.1, "wavenumbers_cm-1": "27i 19 46 70 74 124 137 147 383", "structure_Å": "Cu1 0.00 0.00 1.91; Cl2 0.10 1.28 3.57; Zn3 0.01 -2.56 1.95; Cu(s) 1.31 0.90 0.00; Cu(s) 0.01 -1.31 -0.10; Cu(s) -1.28 0.90 0.00; Cu(s) -1.27 -3.56 0.01; Cu(s) 1.30 -3.56 0.02"}}, "notes": ["In rev-vdW-DF2, r²SCAN+rVV10, optB88-vdW, RPBE the top lies below the reactants or the products, so the barrier is only the rise to the higher of those."], "notes_on_the_results": {"doubts": ["The minimum just before the top, with the reactants side by side, lies 0.22 eV below them apart, so the barrier from there is that much higher."]}, "run_times": ["a search for a fragment's poses with the learned potential PET-MAD (66 atoms): 199 s on 16 vCPUs (AMD EPYC).", "a search for a step's saddles with the learned potential PET-MAD (67 atoms): 757 s on 16 vCPUs (Intel Xeon).", "rev-vdW-DF2 search for a saddle and its ends in our DFT code, with the learned potential PET-MAD choosing the steps (67 atoms): 749 s on 16 vCPUs (AMD EPYC).", "rev-vdW-DF2 relaxation of a slab in our DFT code (64 atoms): 33 s on 16 vCPUs (AMD EPYC).", "rev-vdW-DF2 single point on a slab in our DFT code, with a search for lower electronic states, 3 runs (64 to 67 atoms): 61 to 740 s each on 16 vCPUs (AMD EPYC, Intel Xeon).", "r²SCAN+rVV10 single point on a slab in our DFT code, with a search for lower electronic states, 2 runs (64 to 67 atoms): 156 to 236 s each on 16 vCPUs (AMD EPYC).", "optB88-vdW single point on a slab in our DFT code, with a search for lower electronic states, 2 runs (64 to 67 atoms): 51 to 190 s each on 16 vCPUs (AMD EPYC, Intel Xeon).", "RPBE single point on a slab in our DFT code, with a search for lower electronic states, 2 runs (64 to 67 atoms): 42 to 63 s each on 16 vCPUs (AMD EPYC, Intel Xeon).", "searches for saddles and their ends with a learned potential, and not DFT (67 atoms): 20 s on one shared H100.", "rev-vdW-DF2 force constants of an adsorbate by finite differences in our DFT code (67 atoms): 358 s on 16 vCPUs (Intel Xeon)."]}